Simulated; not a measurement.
{"formula": "Nb2O3", "space_group": "C2/c", "property": "lattice thermal conductivity", "of": {"temperature_K": 600}, "method": {"name": "the phonons' Boltzmann equation with three-phonon, four-phonon and isotope scattering but none by electrons, and wave-like tunnelling between branches, on forces from r²SCAN", "program": "The DFT code, phono3py 4.13 and FourPhonon 1.3, with our own scripts for the force constants", "known_error": "In our test on six metals, against the lattice's part in published calculations that have the electrons' scattering, three came within 15% and three were about 2 to 4 times too high, and four carbides and nitrides that we checked for their high values were 4 to 9 times too high."}, "notes": ["The conductivity is a mean over directions, for the perfect lattice as it is at 0 K, whether or not that survives to this temperature.", "The force constants were fitted to the forces in 142 randomly displaced supercells, without the long-range forces of Born charges, which need a gap.", "In r²SCAN the crystal has no gap, or one of under 0.1 eV. Heat that electrons carry, which is most of a good metal's, is left out, and so is their scattering of phonons. In our test, InAs, InSb and black phosphorus, whose calculated gaps are under 0.1 eV, came within 13% of their measured conductivities. Cu, TiC and θ-TaN came within 15% of the lattice's part in published calculations that have that scattering, but W was 4 times as high. Al was about 2 to 3.5 times as high as published even without it. TiN, HfN, TaC and NbC, which were checked for their high values, were 4 to 9 times as high as published lattice parts.", "The strongest bonds set the cubic forces' share, which says little of a loosely held atom.", "The carriers' medians are weighted by the heat that each mode carries, and that of the free path needn't be the product of the other two. These medians follow whichever modes still carry the heat, so more scattering can raise them.", "Branches are counted from the lowest at each wavevector.", "The phonons' mesh has 990 wavevectors, and a listed mode's share of the heat is that of all its equivalent wavevectors together. The modes nearest Γ also stand for the longer waves that the mesh misses, so their shares, and those of the lowest frequencies, depend on the mesh.", "Tunnelling between branches is in the conductivity, and is left out of the shares of the heat and of the medians.", "The heat capacity and the diffusivity too are the vibrations' alone.", "The supercells' electrons are smeared by 0.2 eV, which weakens any anomaly that comes from the Fermi surface.", "Wavevectors q are in the reciprocal axes of the conventional cell."], "caution": "The crystal's structure or ground state is in some doubt; see the notes after the results.", "values": {"conductivity_W_per_m_K": 11, "conductivity_by_axis_W_per_m_K": {"a": 10, "b": 11, "c": 9.9}, "isotopically_pure_conductivity_W_per_m_K": 11, "conductivity_in_100_nm_grains_W_per_m_K": 7.2, "conductivity_by_axis_within_one_100_nm_grain_W_per_m_K": {"a": 7.0, "b": 7.8, "c": 6.9}, "frequency_below_which_heat_is_carried_in_100_nm_grains_cm-1": {"50%": 116, "90%": 241}, "percent_of_heat_by_the_lowest_three_branches_in_100_nm_grains": 75, "lattice_thermal_diffusivity_mm2_per_s": 3.1, "isochoric_heat_capacity_MJ_per_m3_K": 3.4, "heat_carriers": {"median_free_path_nm": 32, "median_speed_km_per_s": 3.8, "median_lifetime_ps": 7.1, "percent_of_heat_capacity_that_carries_half_the_heat": 1.1}, "frequency_below_which_heat_is_carried_cm-1": {"50%": 97, "90%": 216}, "percent_of_heat_by_frequency_cm-1": {"0 to 50": 18, "50 to 100": 34, "100 to 150": 26, "150 to 200": 10, "200 to 250": 5, "250 to 300": 2, "over 300": 4}, "percent_of_heat_by_branch": {"1": 30, "2": 26, "3": 27, "4": 4, "5": 2, "6": 2, "7 to 30": 10}, "modes_that_carry_the_most_heat": [{"branch": 3, "at": "q = (1/5, 0, −1/11)", "equivalent_wavevectors": 2, "frequency_cm-1": 53, "speed_km_per_s": 6.8, "lifetime_ps": 41, "percent_of_heat": 2.5}, {"branch": 3, "at": "q = (0, 1/9, 0)", "equivalent_wavevectors": 2, "frequency_cm-1": 57, "speed_km_per_s": 7.9, "lifetime_ps": 27, "percent_of_heat": 2.3}, {"branch": 3, "at": "q = (0, 0, 1/11)", "equivalent_wavevectors": 2, "frequency_cm-1": 43, "speed_km_per_s": 6.5, "lifetime_ps": 46, "percent_of_heat": 2.3}, {"branch": 1, "at": "q = (1/5, 1/9, −1/11)", "equivalent_wavevectors": 4, "frequency_cm-1": 43, "speed_km_per_s": 4.0, "lifetime_ps": 54, "percent_of_heat": 2.0}, {"branch": 3, "at": "q = (0, 1/9, 1/11)", "equivalent_wavevectors": 4, "frequency_cm-1": 76, "speed_km_per_s": 7.6, "lifetime_ps": 12, "percent_of_heat": 1.5}, {"branch": 3, "at": "q = (1/5, 1/9, −1/11)", "equivalent_wavevectors": 4, "frequency_cm-1": 76, "speed_km_per_s": 7.2, "lifetime_ps": 12, "percent_of_heat": 1.4}, {"branch": 3, "at": "q = (1/5, 1/9, 0)", "equivalent_wavevectors": 4, "frequency_cm-1": 84, "speed_km_per_s": 7.6, "lifetime_ps": 10, "percent_of_heat": 1.4}, {"branch": 3, "at": "q = (1/5, 0, 0)", "equivalent_wavevectors": 2, "frequency_cm-1": 63, "speed_km_per_s": 7.7, "lifetime_ps": 16, "percent_of_heat": 1.3}], "heat_capacity_weighted_anharmonic_linewidth_percent_of_frequency": 1.5, "cubic_forces_at_classical_thermal_displacements_percent_of_harmonic": 18, "four_phonon_percent_of_heat_carrying_phonons_scattering": 3, "tunnelling_percent_of_conductivity": 3}, "structure": {"cell": {"a": 9.343, "b": 5.236, "c": 5.179, "beta": 116.91}, "sites": [["Nb", "8f", 0.0833, 0.2096, 0.032], ["O", "4e", 0, 0.4497, 0.25], ["O", "8f", 0.1802, 0.1351, 0.74]], "relaxed_in": "r²SCAN", "starting_structure": "a calculated one from the Alexandria database"}, "ground_state": {"method": "r²SCAN", "program": "dft", "energy_above_hull_meV_per_atom": 39, "magnetic_order": "none"}, "notes_on_the_results": {"notes": ["The conductivity would be 3% higher without four-phonon scattering, and unchanged in the relaxation-time approximation.", "Our own correction for the longest sound waves, which phono3py's mesh samples poorly, gives 12% of the conductivity.", "The grains' walls are taken to scatter every phonon. The conductivity in grains includes 0.29 W/(m K) of tunnelling, which was calculated again with the walls' scattering added to the modes' widths. The values by axis within one grain include tunnelling.", "By the fitted force constants, the lowest optical mode at Γ is 170 cm⁻¹, with 96% of its kinetic energy on Nb; and the lowest mode of the waves that double the cell, at the zone-boundary point q = (1, 0, 0), is 110 cm⁻¹, moving the atoms mostly along c, with 83% of its kinetic energy on Nb and 17% on O. A mode can be low because its atoms are heavy, so these shares needn't show which atom is held most loosely.", "A separate calculation of its harmonic spectrum, by frozen waves, found no imaginary mode at its own wavevectors.", "The remaining notes are on the crystal's structure and ground state.", "The crystal lies 39 meV per atom above another structure of this formula, one built by analogy with a form of TiNb₃O₆, in space group R-3."]}, "run_times": {"this_property": ["Drawing of randomly displaced supercells: 2 s on 4 vCPUs (Intel Xeon).", "r²SCAN single point, 146 runs: from 11 s (30 atoms, 45 k-points) to 36 s (50 atoms, 4×4×4 k-mesh) on 16 vCPUs (AMD EPYC), summing to 49 min.", "phono3py and FourPhonon, phonon Boltzmann transport with three-phonon scattering and randomly sampled four-phonon processes, after a fit of force constants to given forces (10 atoms, 990 three-phonon q-points): 6.2 min on 16 vCPUs (AMD EPYC).", "Together these used 15 vCPU-hours."]}}